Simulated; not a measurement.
{"material": "amorphous B₀.₈La₀.₂O₁.₅ on GaN", "family": "amorphous insulators on GaN and silicon carbide", "design": {"channel": "GaN", "host": "B", "guest": "La", "share": 0.2, "nitrogen": 0}, "what": "one periodic stack of amorphous B₀.₈La₀.₂O₁.₅ and GaN(0001), with two interfaces", "formula": "Ga120La10B40H18N120O84", "method": "Quenched from the melt with the learned potential PET-MAD, and partly relaxed in r²SCAN with the channel's inner planes held. The barriers use this stack's line-up, HSE06 edges for the channel, and dielectric-dependent PBE0 edges for the vibrating glass. The channel is two mirrored halves, whose backs are capped with hydrogen and face each other across a gap.", "check_against_measurements": {"summary": "Barriers for holes were compared with 18 photoemission values from three groups, mostly of simple oxides on GaN. A change of insulator within one group's values was 0.63 eV off, against 1.03 eV for predicting no change, but among the metal oxides alone it was hardly better than predicting no change. Barriers for electrons failed the same check (1.6 eV off, no better than no change), and oxynitrides, the interface's own dipole and the other properties are unchecked.", "properties": {"barrier for holes": {"bar": "missed, with an error in a change of 0.63 eV, where 0.5 was allowed and predicting no change gives 1.03", "least_change_taken_as_resolved": "0.65 eV"}}, "failed": {"barrier for electrons": "an error in a change of 1.63 eV, against a bar of 0.50 and 1.60 for predicting no change"}}, "known_limit": "Against 12 measured cases on GaN and SiC, ten of this method's conduction edges were within about 0.8 eV, as often high as low. MgO's was about 3 eV too low, and that of an oxide of Al and Ti 1.5 eV too high. So a change in the barrier for electrons between insulators was no better than predicting none.", "caveats": ["By our own rule, a cell is partly crystallised if its cations' strongest Bragg peak is over half a perfect crystal's. Glassy ones have 0.15 to 0.4 of it, and some lie between.", "The hybrid's gaps of these glasses can miss those of real films by about 2 eV either way. Silica's is 9.9 eV against a measured 8.9 (Afanas'ev and Stesmans, 2000), and MgO's barriers on GaN are 2.3 eV for holes and 0.1 for electrons, against a measured 1.2 and 2.8 (Supardan and colleagues, 2019)."], "quench_ps": 14.1, "partly_crystallised": false, "strongest_bragg_peak_of_the_cations": 0.155, "barriers_ev": {"electrons": 3.056, "holes": 1.875}, "r2scan_gap_at_one_k_point_ev": 2.431, "largest_force_left_ev_angstrom": 0.232, "structure_from_learned_potential": {"lattice_angstrom": [[9.567, 5.524, 0.0], [-9.567, 5.524, 0.0], [0.0, 0.0, 47.081]], "sites_fractional": [["Ga", 0.9968, 0.5001, 0.5922], ["Ga", 0.1658, 0.8344, 0.5955], ["Ga", 0.003, 0.0024, 0.5955], ["Ga", 0.163, 0.3269, 0.5958], ["Ga", 0.3302, 0.6625, 0.5972], ["Ga", 0.3351, 0.169, 0.5964], ["Ga", 0.4963, 0.491, 0.5977], ["Ga", 0.6672, 0.8286, 0.5938], ["Ga", 0.4903, 0.9929, 0.5957], ["Ga", 0.6699, 0.3357, 0.5955], ["Ga", 0.83, 0.6673, 0.5949], ["Ga", 0.8312, 0.1645, 0.5947], ["N", 0.1666, 0.6671, 0.582], ["N", 0.3309, 0.0018, 0.5818], ["N", 0.169, 0.1665, 0.5814], ["N", 0.3306, 0.4948, 0.5835], ["N", 0.4991, 0.8298, 0.5827], ["N", 0.5029, 0.3312, 0.582], ["N", 0.659, 0.6585, 0.5817], ["N", 0.8332, 0.9989, 0.5822], ["N", 0.6617, 0.1617, 0.5833], ["N", 0.8317, 0.5032, 0.5807], ["N", 0.999, 0.8338, 0.5825], ["N", 0.9978, 0.3305, 0.5818], ["Ga", 0.1677, 0.6675, 0.5407], ["Ga", 0.3331, 0.001, 0.5407], ["Ga", 0.1676, 0.1669, 0.5406], ["Ga", 0.3335, 0.4994, 0.5416], ["Ga", 0.4995, 0.8326, 0.5411], ["Ga", 0.5003, 0.3333, 0.541], ["Ga", 0.665, 0.6645, 0.5406], ["Ga", 0.8337, 0.9999, 0.5406], ["Ga", 0.6655, 0.1659, 0.5411], ["Ga", 0.8325, 0.5005, 0.54], ["Ga", 0.0002, 0.8335, 0.5409], ["Ga", 0.0003, 0.3326, 0.5404], ["N", 0.0, 0.5, 0.5272], ["N", 0.1667, 0.8333, 0.5272], ["N", 0.0, 0.0, 0.5272], ["N", 0.1667, 0.3333, 0.5272], ["N", 0.3333, 0.6667, 0.5272], ["N", 0.3333, 0.1667, 0.5272], ["N", 0.5, 0.5, 0.5272], ["N", 0.6667, 0.8333, 0.5272], ["N", 0.5, 0.0, 0.5272], ["N", 0.6667, 0.3333, 0.5272], ["N", 0.8333, 0.6667, 0.5272], ["N", 0.8333, 0.1667, 0.5272], ["Ga", 0.0, 0.5, 0.4856], ["Ga", 0.1667, 0.8333, 0.4856], ["Ga", 0.0, 0.0, 0.4856], ["Ga", 0.1667, 0.3333, 0.4856], ["Ga", 0.3333, 0.6667, 0.4856], ["Ga", 0.3333, 0.1667, 0.4856], ["Ga", 0.5, 0.5, 0.4856], ["Ga", 0.6667, 0.8333, 0.4856], ["Ga", 0.5, 0.0, 0.4856], ["Ga", 0.6667, 0.3333, 0.4856], ["Ga", 0.8333, 0.6667, 0.4856], ["Ga", 0.8333, 0.1667, 0.4856], ["N", 0.1667, 0.6667, 0.472], ["N", 0.3333, 1.0, 0.472], ["N", 0.1667, 0.1667, 0.472], ["N", 0.3333, 0.5, 0.472], ["N", 0.5, 0.8333, 0.472], ["N", 0.5, 0.3333, 0.472], ["N", 0.6667, 0.6667, 0.472], ["N", 0.8333, 1.0, 0.472], ["N", 0.6667, 0.1667, 0.472], ["N", 0.8333, 0.5, 0.472], ["N", 0.0, 0.8333, 0.472], ["N", 1.0, 0.3333, 0.472], ["Ga", 0.1667, 0.6667, 0.4305], ["Ga", 0.3333, 1.0, 0.4305], ["Ga", 0.1667, 0.1667, 0.4305], ["Ga", 0.3333, 0.5, 0.4305], ["Ga", 0.5, 0.8333, 0.4305], ["Ga", 0.5, 0.3333, 0.4305], ["Ga", 0.6667, 0.6667, 0.4305], ["Ga", 0.8333, 1.0, 0.4305], ["Ga", 0.6667, 0.1667, 0.4305], ["Ga", 0.8333, 0.5, 0.4305], ["Ga", 0.0, 0.8333, 0.4305], ["Ga", 1.0, 0.3333, 0.4305], ["N", 0.0, 0.5, 0.4169], ["N", 0.1667, 0.8333, 0.4169], ["N", 0.0, 0.0, 0.4169], ["N", 0.1667, 0.3333, 0.4169], ["N", 0.3333, 0.6667, 0.4169], ["N", 0.3333, 0.1667, 0.4169], ["N", 0.5, 0.5, 0.4169], ["N", 0.6667, 0.8333, 0.4169], ["N", 0.5, 0.0, 0.4169], ["N", 0.6667, 0.3333, 0.4169], ["N", 0.8333, 0.6667, 0.4169], ["N", 0.8333, 0.1667, 0.4169], ["Ga", 0.0, 0.5, 0.3753], ["Ga", 0.1667, 0.8333, 0.3753], ["Ga", 0.0, 0.0, 0.3753], ["Ga", 0.1667, 0.3333, 0.3753], ["Ga", 0.3333, 0.6667, 0.3753], ["Ga", 0.3333, 0.1667, 0.3753], ["Ga", 0.5, 0.5, 0.3753], ["Ga", 0.6667, 0.8333, 0.3753], ["Ga", 0.5, 0.0, 0.3753], ["Ga", 0.6667, 0.3333, 0.3753], ["Ga", 0.8333, 0.6667, 0.3753], ["Ga", 0.8333, 0.1667, 0.3753], ["N", 0.1667, 0.6667, 0.3617], ["N", 0.3333, 1.0, 0.3617], ["N", 0.1667, 0.1667, 0.3617], ["N", 0.3333, 0.5, 0.3617], ["N", 0.5, 0.8333, 0.3617], ["N", 0.5, 0.3333, 0.3617], ["N", 0.6667, 0.6667, 0.3617], ["N", 0.8333, 1.0, 0.3617], ["N", 0.6667, 0.1667, 0.3617], ["N", 0.8333, 0.5, 0.3617], ["N", 0.0, 0.8333, 0.3617], ["N", 1.0, 0.3333, 0.3617], ["H", 0.3333, 1.0, 0.34], ["H", 0.1667, 0.1667, 0.34], ["H", 0.3333, 0.5, 0.34], ["H", 0.5, 0.8333, 0.34], ["H", 0.6667, 0.6667, 0.34], ["H", 0.6667, 0.1667, 0.34], ["H", 0.8333, 0.5, 0.34], ["H", 0.0, 0.8333, 0.34], ["H", 1.0, 0.3333, 0.34], ["Ga", 0.9945, 0.4966, 0.001], ["Ga", 0.1708, 0.8321, 0.9988], ["Ga", 0.0028, 0.0003, 0.9997], ["Ga", 0.1697, 0.3353, 0.0009], ["Ga", 0.331, 0.6599, 0.9997], ["Ga", 0.3266, 0.1625, 0.9999], ["Ga", 0.5034, 0.5001, 0.0018], ["Ga", 0.669, 0.8337, 0.0016], ["Ga", 0.4964, 0.9974, 0.001], ["Ga", 0.6678, 0.3292, 0.0008], ["Ga", 0.8289, 0.664, 0.0008], ["Ga", 0.8286, 0.1572, 0.0009], ["N", 0.1643, 0.6627, 0.0129], ["N", 0.3306, 0.9994, 0.014], ["N", 0.1657, 0.1679, 0.0143], ["N", 0.3371, 0.4993, 0.0148], ["N", 0.4967, 0.8296, 0.013], ["N", 0.4985, 0.3276, 0.0125], ["N", 0.6665, 0.667, 0.0149], ["N", 0.838, 0.998, 0.015], ["N", 0.6639, 0.1618, 0.0142], ["N", 0.8294, 0.4983, 0.0145], ["N", 0.0013, 0.8299, 0.0118], ["N", 0.9972, 0.3293, 0.0127], ["Ga", 0.1666, 0.6665, 0.0548], ["Ga", 0.3328, 0.0001, 0.0552], ["Ga", 0.1665, 0.1668, 0.0553], ["Ga", 0.334, 0.5002, 0.0557], ["Ga", 0.4994, 0.8325, 0.0549], ["Ga", 0.4996, 0.332, 0.0548], ["Ga", 0.6669, 0.6669, 0.0558], ["Ga", 0.8346, 0.0, 0.0557], ["Ga", 0.6664, 0.166, 0.0555], ["Ga", 0.8328, 0.4999, 0.0556], ["Ga", 0.0006, 0.8331, 0.0544], ["Ga", 0.9997, 0.3325, 0.0549], ["N", 0.0, 0.5, 0.0688], ["N", 0.1667, 0.8333, 0.0688], ["N", 0.0, 0.0, 0.0688], ["N", 0.1667, 0.3333, 0.0688], ["N", 0.3333, 0.6667, 0.0688], ["N", 0.3333, 0.1667, 0.0688], ["N", 0.5, 0.5, 0.0688], ["N", 0.6667, 0.8333, 0.0688], ["N", 0.5, 0.0, 0.0688], ["N", 0.6667, 0.3333, 0.0688], ["N", 0.8333, 0.6667, 0.0688], ["N", 0.8333, 0.1667, 0.0688], ["Ga", 0.0, 0.5, 0.1103], ["Ga", 0.1667, 0.8333, 0.1103], ["Ga", 0.0, 0.0, 0.1103], ["Ga", 0.1667, 0.3333, 0.1103], ["Ga", 0.3333, 0.6667, 0.1103], ["Ga", 0.3333, 0.1667, 0.1103], ["Ga", 0.5, 0.5, 0.1103], ["Ga", 0.6667, 0.8333, 0.1103], ["Ga", 0.5, 0.0, 0.1103], ["Ga", 0.6667, 0.3333, 0.1103], ["Ga", 0.8333, 0.6667, 0.1103], ["Ga", 0.8333, 0.1667, 0.1103], ["N", 0.1667, 0.6667, 0.1239], ["N", 0.3333, 1.0, 0.1239], ["N", 0.1667, 0.1667, 0.1239], ["N", 0.3333, 0.5, 0.1239], ["N", 0.5, 0.8333, 0.1239], ["N", 0.5, 0.3333, 0.1239], ["N", 0.6667, 0.6667, 0.1239], ["N", 0.8333, 1.0, 0.1239], ["N", 0.6667, 0.1667, 0.1239], ["N", 0.8333, 0.5, 0.1239], ["N", 0.0, 0.8333, 0.1239], ["N", 1.0, 0.3333, 0.1239], ["Ga", 0.1667, 0.6667, 0.1655], ["Ga", 0.3333, 1.0, 0.1655], ["Ga", 0.1667, 0.1667, 0.1655], ["Ga", 0.3333, 0.5, 0.1655], ["Ga", 0.5, 0.8333, 0.1655], ["Ga", 0.5, 0.3333, 0.1655], ["Ga", 0.6667, 0.6667, 0.1655], ["Ga", 0.8333, 1.0, 0.1655], ["Ga", 0.6667, 0.1667, 0.1655], ["Ga", 0.8333, 0.5, 0.1655], ["Ga", 0.0, 0.8333, 0.1655], ["Ga", 1.0, 0.3333, 0.1655], ["N", 0.0, 0.5, 0.1791], ["N", 0.1667, 0.8333, 0.1791], ["N", 0.0, 0.0, 0.1791], ["N", 0.1667, 0.3333, 0.1791], ["N", 0.3333, 0.6667, 0.1791], ["N", 0.3333, 0.1667, 0.1791], ["N", 0.5, 0.5, 0.1791], ["N", 0.6667, 0.8333, 0.1791], ["N", 0.5, 0.0, 0.1791], ["N", 0.6667, 0.3333, 0.1791], ["N", 0.8333, 0.6667, 0.1791], ["N", 0.8333, 0.1667, 0.1791], ["Ga", 0.0, 0.5, 0.2207], ["Ga", 0.1667, 0.8333, 0.2207], ["Ga", 0.0, 0.0, 0.2207], ["Ga", 0.1667, 0.3333, 0.2207], ["Ga", 0.3333, 0.6667, 0.2207], ["Ga", 0.3333, 0.1667, 0.2207], ["Ga", 0.5, 0.5, 0.2207], ["Ga", 0.6667, 0.8333, 0.2207], ["Ga", 0.5, 0.0, 0.2207], ["Ga", 0.6667, 0.3333, 0.2207], ["Ga", 0.8333, 0.6667, 0.2207], ["Ga", 0.8333, 0.1667, 0.2207], ["N", 0.1667, 0.6667, 0.2343], ["N", 0.3333, 1.0, 0.2343], ["N", 0.1667, 0.1667, 0.2343], ["N", 0.3333, 0.5, 0.2343], ["N", 0.5, 0.8333, 0.2343], ["N", 0.5, 0.3333, 0.2343], ["N", 0.6667, 0.6667, 0.2343], ["N", 0.8333, 1.0, 0.2343], ["N", 0.6667, 0.1667, 0.2343], ["N", 0.8333, 0.5, 0.2343], ["N", 0.0, 0.8333, 0.2343], ["N", 1.0, 0.3333, 0.2343], ["H", 0.3333, 1.0, 0.2559], ["H", 0.1667, 0.1667, 0.2559], ["H", 0.3333, 0.5, 0.2559], ["H", 0.5, 0.8333, 0.2559], ["H", 0.6667, 0.6667, 0.2559], ["H", 0.6667, 0.1667, 0.2559], ["H", 0.8333, 0.5, 0.2559], ["H", 0.0, 0.8333, 0.2559], ["H", 1.0, 0.3333, 0.2559], ["O", 0.4558, 0.361, 0.8733], ["B", 0.9774, 0.4166, 0.9112], ["B", 0.3839, 0.5706, 0.7123], ["O", 0.6486, 0.7365, 0.81], ["O", 0.6972, 0.3179, 0.9614], ["O", 0.2326, 0.5555, 0.7652], ["O", 0.5821, 0.5265, 0.7023], ["O", 0.7324, 0.0886, 0.8733], ["O", 0.3196, 0.6487, 0.6356], ["O", 0.0338, 0.0219, 0.961], ["O", 0.8824, 0.0869, 0.7063], ["O", 0.2833, 0.4888, 0.9194], ["O", 0.1447, 0.6673, 0.7946], ["O", 0.5363, 0.2362, 0.8991], ["O", 0.7835, 0.1077, 0.7956], ["O", 0.4415, 0.9446, 0.6337], ["B", 0.5987, 0.7673, 0.7351], ["O", 0.3094, 0.6223, 0.9611], ["O", 0.2082, 0.3691, 0.9624], ["B", 0.7475, 0.7435, 0.6457], ["La", 0.6283, 0.1034, 0.9176], ["O", 0.315, 0.8618, 0.6755], ["O", 0.506, 0.636, 0.8501], ["B", 0.8897, 0.1021, 0.7822], ["O", 0.9049, 0.5894, 0.8635], ["B", 0.6545, 0.0007, 0.8033], ["B", 0.8449, 0.9617, 0.718], ["O", 0.0823, 0.1538, 0.6772], ["O", 0.7866, 0.1074, 0.963], ["O", 0.7121, 0.357, 0.6338], ["O", 0.4726, 0.3226, 0.8111], ["B", 0.6099, 0.7464, 0.8382], ["O", 0.2546, 0.3508, 0.775], ["B", 0.1293, 0.2284, 0.7699], ["O", 0.9452, 0.7498, 0.8125], ["O", 0.7038, 0.8753, 0.7211], ["B", 0.2752, 0.4624, 0.7578], ["B", 0.862, 0.6143, 0.8004], ["O", 0.7837, 0.5069, 0.8194], ["O", 0.6852, 0.8128, 0.633], ["B", 0.2035, 0.7922, 0.695], ["O", 0.8314, 0.1693, 0.6352], ["O", 0.0815, 0.0009, 0.8122], ["O", 0.0386, 0.3342, 0.9087], ["B", 0.4285, 0.3245, 0.6488], ["O", 0.88, 0.9841, 0.7713], ["B", 0.773, 0.4486, 0.6892], ["O", 0.9677, 0.4822, 0.6308], ["B", 0.4719, 0.2072, 0.7434], ["O", 0.8625, 0.4182, 0.6742], ["La", 0.1299, 0.4871, 0.6669], ["O", 0.3237, 0.8078, 0.8728], ["B", 0.9909, 0.9782, 0.7554], ["O", 0.7021, 0.855, 0.9637], ["O", 0.351, 0.1982, 0.6351], ["O", 0.1879, 0.8502, 0.6342], ["O", 0.2906, 0.1538, 0.9605], ["B", 0.7401, 0.1039, 0.6544], ["O", 0.0529, 0.3248, 0.7028], ["B", 0.0793, 0.1596, 0.6469], ["O", 0.1626, 0.1442, 0.9196], ["O", 0.9524, 0.4759, 0.9624], ["B", 0.759, 0.9803, 0.9507], ["O", 0.2315, 0.5346, 0.8162], ["B", 0.1222, 0.0462, 0.8396], ["B", 0.8289, 0.3826, 0.9508], ["O", 0.3675, 0.9062, 0.9191], ["O", 0.3897, 0.0739, 0.7386], ["O", 0.7951, 0.6396, 0.9616], ["B", 0.1572, 0.1036, 0.9474], ["La", 0.06, 0.692, 0.7482], ["O", 0.4747, 0.7105, 0.7202], ["B", 0.5237, 0.2974, 0.7902], ["O", 0.4299, 0.3068, 0.6785], ["O", 0.6483, 0.3487, 0.698], ["O", 0.1561, 0.6573, 0.7024], ["O", 0.33, 0.4671, 0.7322], ["B", 0.5583, 0.327, 0.8768], ["O", 0.6063, 0.7145, 0.7608], ["B", 0.6647, 0.5662, 0.9488], ["La", 0.9082, 0.6552, 0.9131], ["B", 0.312, 0.8881, 0.6461], ["O", 0.2113, 0.8408, 0.9598], ["O", 0.839, 0.3543, 0.9215], ["O", 0.7179, 0.7279, 0.675], ["La", 0.141, 0.626, 0.8508], ["O", 0.5839, 0.8866, 0.7859], ["La", 0.9487, 0.0783, 0.89], ["B", 0.7893, 0.4991, 0.8485], ["O", 0.6049, 0.0093, 0.8293], ["B", 0.3404, 0.9073, 0.9485], ["O", 0.6915, 0.8762, 0.8525], ["O", 0.1324, 0.2914, 0.6351], ["B", 0.1795, 0.4316, 0.8991], ["O", 0.1209, 0.1223, 0.7536], ["O", 0.015, 0.2255, 0.7816], ["O", 0.9436, 0.9283, 0.7269], ["B", 0.6742, 0.9929, 0.8524], ["O", 0.8168, 0.5904, 0.6919], ["O", 0.1235, 0.1594, 0.85], ["B", 0.0067, 0.1943, 0.6961], ["O", 0.0493, 0.5498, 0.9033], ["O", 0.1534, 0.8642, 0.7094], ["O", 0.6539, 0.0348, 0.673], ["B", 0.7062, 0.6153, 0.6904], ["B", 0.5343, 0.377, 0.7018], ["O", 0.7685, 0.9881, 0.9218], ["O", 0.0212, 0.0359, 0.6338], ["B", 0.2842, 0.8488, 0.8954], ["B", 0.0163, 0.8741, 0.7987], ["O", 0.49, 0.4537, 0.6363], ["La", 0.2459, 0.1035, 0.706], ["O", 0.8181, 0.6893, 0.6334], ["O", 0.5369, 0.5057, 0.9628], ["O", 0.4676, 0.9884, 0.9618], ["B", 0.6171, 0.7813, 0.7859], ["O", 0.3507, 0.552, 0.6851], ["O", 0.9651, 0.8716, 0.8881], ["O", 0.8617, 0.5878, 0.7728], ["O", 0.6618, 0.5384, 0.9207], ["O", 0.4586, 0.3063, 0.7278], ["B", 0.0937, 0.899, 0.8799], ["B", 0.2032, 0.5854, 0.7926], ["La", 0.406, 0.3366, 0.9229], ["La", 0.3406, 0.4131, 0.8364], ["O", 0.1636, 0.9671, 0.8561], ["O", 0.6818, 0.3867, 0.8622], ["O", 0.1511, 0.8375, 0.8971], ["O", 0.2014, 0.4528, 0.8714], ["B", 0.8415, 0.4179, 0.6446], ["B", 0.2631, 0.4959, 0.9495], ["O", 0.5626, 0.2587, 0.7681], ["La", 0.5032, 0.7842, 0.667], ["O", 0.0275, 0.8813, 0.7693]]}, "structure_after_r2scan": {"lattice_angstrom": [[9.567, 5.524, 0.0], [-9.567, 5.524, 0.0], [0.0, 0.0, 47.081]], "sites_fractional": [["Ga", 0.997, 0.5007, 0.5933], ["Ga", 0.1677, 0.8361, 0.5952], ["Ga", 0.0042, 0.0057, 0.5962], ["Ga", 0.163, 0.33, 0.5964], ["Ga", 0.3318, 0.6641, 0.5975], ["Ga", 0.3352, 0.1704, 0.5959], ["Ga", 0.4971, 0.4925, 0.5969], ["Ga", 0.6684, 0.8298, 0.5938], ["Ga", 0.4931, 0.9961, 0.595], ["Ga", 0.6709, 0.3372, 0.5954], ["Ga", 0.8316, 0.6696, 0.5951], ["Ga", 0.831, 0.1653, 0.5943], ["N", 0.1669, 0.6673, 0.5824], ["N", 0.3324, 0.0037, 0.5814], ["N", 0.1693, 0.1696, 0.5816], ["N", 0.3309, 0.4964, 0.5834], ["N", 0.5002, 0.8312, 0.5826], ["N", 0.5038, 0.3323, 0.5817], ["N", 0.6605, 0.6601, 0.5815], ["N", 0.8342, 0.0001, 0.5821], ["N", 0.6632, 0.164, 0.5827], ["N", 0.8336, 0.5054, 0.581], ["N", 0.0007, 0.8371, 0.5828], ["N", 0.9977, 0.3319, 0.5819], ["Ga", 0.1675, 0.6672, 0.5409], ["Ga", 0.3333, 0.0013, 0.5405], ["Ga", 0.1675, 0.1674, 0.5408], ["Ga", 0.3332, 0.4994, 0.5416], ["Ga", 0.4996, 0.8326, 0.541], ["Ga", 0.5005, 0.3333, 0.5408], ["Ga", 0.6653, 0.6647, 0.5406], ["Ga", 0.8339, 0.0, 0.5406], ["Ga", 0.6657, 0.1663, 0.5409], ["Ga", 0.8329, 0.5009, 0.5402], ["Ga", 0.0003, 0.8341, 0.5411], ["Ga", 0.0005, 0.3331, 0.5405], ["N", 0.0, 0.5, 0.5272], ["N", 0.1667, 0.8333, 0.5272], ["N", 0.0, 0.0, 0.5272], ["N", 0.1667, 0.3333, 0.5272], ["N", 0.3333, 0.6667, 0.5272], ["N", 0.3333, 0.1667, 0.5272], ["N", 0.5, 0.5, 0.5272], ["N", 0.6667, 0.8333, 0.5272], ["N", 0.5, 0.0, 0.5272], ["N", 0.6667, 0.3333, 0.5272], ["N", 0.8333, 0.6667, 0.5272], ["N", 0.8333, 0.1667, 0.5272], ["Ga", 0.0, 0.5, 0.4856], ["Ga", 0.1667, 0.8333, 0.4856], ["Ga", 0.0, 0.0, 0.4856], ["Ga", 0.1667, 0.3333, 0.4856], ["Ga", 0.3333, 0.6667, 0.4856], ["Ga", 0.3333, 0.1667, 0.4856], ["Ga", 0.5, 0.5, 0.4856], ["Ga", 0.6667, 0.8333, 0.4856], ["Ga", 0.5, 0.0, 0.4856], ["Ga", 0.6667, 0.3333, 0.4856], ["Ga", 0.8333, 0.6667, 0.4856], ["Ga", 0.8333, 0.1667, 0.4856], ["N", 0.1667, 0.6667, 0.472], ["N", 0.3333, 1.0, 0.472], ["N", 0.1667, 0.1667, 0.472], ["N", 0.3333, 0.5, 0.472], ["N", 0.5, 0.8333, 0.472], ["N", 0.5, 0.3333, 0.472], ["N", 0.6667, 0.6667, 0.472], ["N", 0.8333, 1.0, 0.472], ["N", 0.6667, 0.1667, 0.472], ["N", 0.8333, 0.5, 0.472], ["N", 0.0, 0.8333, 0.472], ["N", 1.0, 0.3333, 0.472], ["Ga", 0.1667, 0.6667, 0.4305], ["Ga", 0.3333, 1.0, 0.4305], ["Ga", 0.1667, 0.1667, 0.4305], ["Ga", 0.3333, 0.5, 0.4305], ["Ga", 0.5, 0.8333, 0.4305], ["Ga", 0.5, 0.3333, 0.4305], ["Ga", 0.6667, 0.6667, 0.4305], ["Ga", 0.8333, 1.0, 0.4305], ["Ga", 0.6667, 0.1667, 0.4305], ["Ga", 0.8333, 0.5, 0.4305], ["Ga", 0.0, 0.8333, 0.4305], ["Ga", 1.0, 0.3333, 0.4305], ["N", 0.0, 0.5, 0.4169], ["N", 0.1667, 0.8333, 0.4169], ["N", 0.0, 0.0, 0.4169], ["N", 0.1667, 0.3333, 0.4169], ["N", 0.3333, 0.6667, 0.4169], ["N", 0.3333, 0.1667, 0.4169], ["N", 0.5, 0.5, 0.4169], ["N", 0.6667, 0.8333, 0.4169], ["N", 0.5, 0.0, 0.4169], ["N", 0.6667, 0.3333, 0.4169], ["N", 0.8333, 0.6667, 0.4169], ["N", 0.8333, 0.1667, 0.4169], ["Ga", 0.0, 0.5, 0.3753], ["Ga", 0.1667, 0.8333, 0.3753], ["Ga", 0.0, 0.0, 0.3753], ["Ga", 0.1667, 0.3333, 0.3753], ["Ga", 0.3333, 0.6667, 0.3753], ["Ga", 0.3333, 0.1667, 0.3753], ["Ga", 0.5, 0.5, 0.3753], ["Ga", 0.6667, 0.8333, 0.3753], ["Ga", 0.5, 0.0, 0.3753], ["Ga", 0.6667, 0.3333, 0.3753], ["Ga", 0.8333, 0.6667, 0.3753], ["Ga", 0.8333, 0.1667, 0.3753], ["N", 0.1667, 0.6667, 0.3617], ["N", 0.3333, 1.0, 0.3617], ["N", 0.1667, 0.1667, 0.3617], ["N", 0.3333, 0.5, 0.3617], ["N", 0.5, 0.8333, 0.3617], ["N", 0.5, 0.3333, 0.3617], ["N", 0.6667, 0.6667, 0.3617], ["N", 0.8333, 1.0, 0.3617], ["N", 0.6667, 0.1667, 0.3617], ["N", 0.8333, 0.5, 0.3617], ["N", 0.0, 0.8333, 0.3617], ["N", 1.0, 0.3333, 0.3617], ["H", 0.3333, 1.0, 0.34], ["H", 0.1667, 0.1667, 0.34], ["H", 0.3333, 0.5, 0.34], ["H", 0.5, 0.8333, 0.34], ["H", 0.6667, 0.6667, 0.34], ["H", 0.6667, 0.1667, 0.34], ["H", 0.8333, 0.5, 0.34], ["H", 0.0, 0.8333, 0.34], ["H", 1.0, 0.3333, 0.34], ["Ga", 0.9967, 0.4996, 0.0013], ["Ga", 0.1729, 0.835, 0.999], ["Ga", 0.0042, 0.0028, 0.9996], ["Ga", 0.1715, 0.3387, 0.0005], ["Ga", 0.3325, 0.6633, 1.0], ["Ga", 0.328, 0.1649, 1.0], ["Ga", 0.5046, 0.5027, 0.002], ["Ga", 0.6704, 0.8368, 0.001], ["Ga", 0.4984, 0.0011, 0.0014], ["Ga", 0.67, 0.3324, 0.0005], ["Ga", 0.8306, 0.6665, 0.0004], ["Ga", 0.8307, 0.1605, 0.0007], ["N", 0.166, 0.6656, 0.0133], ["N", 0.3322, 0.0024, 0.0145], ["N", 0.1672, 0.171, 0.0143], ["N", 0.3384, 0.5019, 0.0149], ["N", 0.4987, 0.8328, 0.0131], ["N", 0.5004, 0.3301, 0.0126], ["N", 0.6685, 0.6705, 0.0148], ["N", 0.8392, 0.0006, 0.0148], ["N", 0.6665, 0.1656, 0.0143], ["N", 0.8309, 0.5011, 0.0146], ["N", 0.0028, 0.8324, 0.0119], ["N", 0.9992, 0.3317, 0.0128], ["Ga", 0.1668, 0.667, 0.0549], ["Ga", 0.3329, 0.0004, 0.0554], ["Ga", 0.1666, 0.1673, 0.0552], ["Ga", 0.334, 0.5003, 0.0556], ["Ga", 0.4997, 0.8329, 0.0549], ["Ga", 0.4998, 0.3322, 0.0548], ["Ga", 0.6672, 0.6676, 0.0556], ["Ga", 0.8347, 0.0003, 0.0555], ["Ga", 0.6667, 0.1666, 0.0554], ["Ga", 0.8328, 0.5003, 0.0555], ["Ga", 0.0006, 0.8333, 0.0543], ["Ga", 0.9999, 0.3327, 0.0548], ["N", 0.0, 0.5, 0.0688], ["N", 0.1667, 0.8333, 0.0688], ["N", 0.0, 0.0, 0.0688], ["N", 0.1667, 0.3333, 0.0688], ["N", 0.3333, 0.6667, 0.0688], ["N", 0.3333, 0.1667, 0.0688], ["N", 0.5, 0.5, 0.0688], ["N", 0.6667, 0.8333, 0.0688], ["N", 0.5, 0.0, 0.0688], ["N", 0.6667, 0.3333, 0.0688], ["N", 0.8333, 0.6667, 0.0688], ["N", 0.8333, 0.1667, 0.0688], ["Ga", 0.0, 0.5, 0.1103], ["Ga", 0.1667, 0.8333, 0.1103], ["Ga", 0.0, 0.0, 0.1103], ["Ga", 0.1667, 0.3333, 0.1103], ["Ga", 0.3333, 0.6667, 0.1103], ["Ga", 0.3333, 0.1667, 0.1103], ["Ga", 0.5, 0.5, 0.1103], ["Ga", 0.6667, 0.8333, 0.1103], ["Ga", 0.5, 0.0, 0.1103], ["Ga", 0.6667, 0.3333, 0.1103], ["Ga", 0.8333, 0.6667, 0.1103], ["Ga", 0.8333, 0.1667, 0.1103], ["N", 0.1667, 0.6667, 0.1239], ["N", 0.3333, 1.0, 0.1239], ["N", 0.1667, 0.1667, 0.1239], ["N", 0.3333, 0.5, 0.1239], ["N", 0.5, 0.8333, 0.1239], ["N", 0.5, 0.3333, 0.1239], ["N", 0.6667, 0.6667, 0.1239], ["N", 0.8333, 1.0, 0.1239], ["N", 0.6667, 0.1667, 0.1239], ["N", 0.8333, 0.5, 0.1239], ["N", 0.0, 0.8333, 0.1239], ["N", 1.0, 0.3333, 0.1239], ["Ga", 0.1667, 0.6667, 0.1655], ["Ga", 0.3333, 1.0, 0.1655], ["Ga", 0.1667, 0.1667, 0.1655], ["Ga", 0.3333, 0.5, 0.1655], ["Ga", 0.5, 0.8333, 0.1655], ["Ga", 0.5, 0.3333, 0.1655], ["Ga", 0.6667, 0.6667, 0.1655], ["Ga", 0.8333, 1.0, 0.1655], ["Ga", 0.6667, 0.1667, 0.1655], ["Ga", 0.8333, 0.5, 0.1655], ["Ga", 0.0, 0.8333, 0.1655], ["Ga", 1.0, 0.3333, 0.1655], ["N", 0.0, 0.5, 0.1791], ["N", 0.1667, 0.8333, 0.1791], ["N", 0.0, 0.0, 0.1791], ["N", 0.1667, 0.3333, 0.1791], ["N", 0.3333, 0.6667, 0.1791], ["N", 0.3333, 0.1667, 0.1791], ["N", 0.5, 0.5, 0.1791], ["N", 0.6667, 0.8333, 0.1791], ["N", 0.5, 0.0, 0.1791], ["N", 0.6667, 0.3333, 0.1791], ["N", 0.8333, 0.6667, 0.1791], ["N", 0.8333, 0.1667, 0.1791], ["Ga", 0.0, 0.5, 0.2207], ["Ga", 0.1667, 0.8333, 0.2207], ["Ga", 0.0, 0.0, 0.2207], ["Ga", 0.1667, 0.3333, 0.2207], ["Ga", 0.3333, 0.6667, 0.2207], ["Ga", 0.3333, 0.1667, 0.2207], ["Ga", 0.5, 0.5, 0.2207], ["Ga", 0.6667, 0.8333, 0.2207], ["Ga", 0.5, 0.0, 0.2207], ["Ga", 0.6667, 0.3333, 0.2207], ["Ga", 0.8333, 0.6667, 0.2207], ["Ga", 0.8333, 0.1667, 0.2207], ["N", 0.1667, 0.6667, 0.2343], ["N", 0.3333, 1.0, 0.2343], ["N", 0.1667, 0.1667, 0.2343], ["N", 0.3333, 0.5, 0.2343], ["N", 0.5, 0.8333, 0.2343], ["N", 0.5, 0.3333, 0.2343], ["N", 0.6667, 0.6667, 0.2343], ["N", 0.8333, 1.0, 0.2343], ["N", 0.6667, 0.1667, 0.2343], ["N", 0.8333, 0.5, 0.2343], ["N", 0.0, 0.8333, 0.2343], ["N", 1.0, 0.3333, 0.2343], ["H", 0.3333, 1.0, 0.2559], ["H", 0.1667, 0.1667, 0.2559], ["H", 0.3333, 0.5, 0.2559], ["H", 0.5, 0.8333, 0.2559], ["H", 0.6667, 0.6667, 0.2559], ["H", 0.6667, 0.1667, 0.2559], ["H", 0.8333, 0.5, 0.2559], ["H", 0.0, 0.8333, 0.2559], ["H", 1.0, 0.3333, 0.2559], ["O", 0.4559, 0.3892, 0.8752], ["B", 0.9834, 0.4523, 0.9104], ["B", 0.4146, 0.5992, 0.715], ["O", 0.7041, 0.824, 0.8117], ["O", 0.7022, 0.3295, 0.961], ["O", 0.2992, 0.6375, 0.769], ["O", 0.5758, 0.5128, 0.7053], ["O", 0.7476, 0.1376, 0.8747], ["O", 0.3248, 0.6551, 0.6359], ["O", 0.0351, 0.0253, 0.961], ["O", 0.8912, 0.1244, 0.7148], ["O", 0.2893, 0.5023, 0.9195], ["O", 0.2057, 0.7505, 0.797], ["O", 0.551, 0.2657, 0.8963], ["O", 0.8172, 0.1641, 0.8004], ["O", 0.4529, 0.9576, 0.6334], ["B", 0.6412, 0.7943, 0.7368], ["O", 0.3115, 0.6295, 0.9616], ["O", 0.2108, 0.3761, 0.962], ["B", 0.7414, 0.7369, 0.6458], ["La", 0.6326, 0.1311, 0.9185], ["O", 0.3233, 0.8693, 0.6745], ["O", 0.5677, 0.6802, 0.8495], ["B", 0.9273, 0.1672, 0.7867], ["O", 0.8905, 0.5981, 0.8635], ["B", 0.6863, 0.052, 0.8048], ["B", 0.8871, 0.0069, 0.7246], ["O", 0.0466, 0.1573, 0.6775], ["O", 0.7899, 0.116, 0.9628], ["O", 0.7125, 0.3557, 0.6335], ["O", 0.4012, 0.281, 0.8168], ["B", 0.6598, 0.8046, 0.84], ["O", 0.2935, 0.4222, 0.7826], ["B", 0.1707, 0.2942, 0.7783], ["O", 0.9737, 0.7847, 0.816], ["O", 0.7629, 0.8855, 0.7243], ["B", 0.3204, 0.5281, 0.7631], ["B", 0.8984, 0.6559, 0.8004], ["O", 0.804, 0.5415, 0.8162], ["O", 0.6858, 0.8132, 0.633], ["B", 0.2037, 0.8038, 0.6924], ["O", 0.8264, 0.1669, 0.6345], ["O", 0.069, 0.0332, 0.82], ["O", 0.0473, 0.3725, 0.907], ["B", 0.4288, 0.3278, 0.6478], ["O", 0.9184, 0.0555, 0.7727], ["B", 0.7589, 0.4281, 0.6886], ["O", 0.9687, 0.4812, 0.6321], ["B", 0.4041, 0.1744, 0.7447], ["O", 0.8514, 0.3968, 0.6747], ["La", 0.1408, 0.5118, 0.6696], ["O", 0.3277, 0.8428, 0.8735], ["B", 0.0411, 0.051, 0.762], ["O", 0.7007, 0.8616, 0.9631], ["O", 0.3468, 0.2, 0.6347], ["O", 0.1973, 0.8586, 0.6335], ["O", 0.2927, 0.1577, 0.9607], ["B", 0.7453, 0.1072, 0.6555], ["O", 0.076, 0.3537, 0.7049], ["B", 0.0631, 0.1709, 0.6474], ["O", 0.1642, 0.1541, 0.9205], ["O", 0.9591, 0.4821, 0.9631], ["B", 0.7518, 0.9867, 0.95], ["O", 0.285, 0.6159, 0.8199], ["B", 0.1327, 0.0957, 0.845], ["B", 0.8355, 0.4004, 0.9506], ["O", 0.3716, 0.9414, 0.9197], ["O", 0.3121, 0.0412, 0.7391], ["O", 0.7957, 0.6449, 0.9614], ["B", 0.1593, 0.1091, 0.9477], ["La", 0.128, 0.7826, 0.7512], ["O", 0.5277, 0.7364, 0.7188], ["B", 0.4375, 0.2498, 0.7945], ["O", 0.4314, 0.3096, 0.6771], ["O", 0.6373, 0.3317, 0.6999], ["O", 0.1757, 0.6853, 0.706], ["O", 0.3601, 0.5103, 0.7373], ["B", 0.559, 0.3539, 0.8747], ["O", 0.629, 0.7568, 0.7645], ["B", 0.6641, 0.5743, 0.949], ["La", 0.8973, 0.6819, 0.9098], ["B", 0.3222, 0.8978, 0.6453], ["O", 0.2179, 0.852, 0.9606], ["O", 0.8446, 0.3832, 0.9209], ["O", 0.6966, 0.7072, 0.6741], ["La", 0.1458, 0.6687, 0.8503], ["O", 0.6233, 0.9505, 0.784], ["La", 0.9499, 0.1087, 0.8921], ["B", 0.7849, 0.5194, 0.8452], ["O", 0.6247, 0.0382, 0.8305], ["B", 0.3458, 0.9271, 0.9492], ["O", 0.7249, 0.9279, 0.8573], ["O", 0.1269, 0.3034, 0.636], ["B", 0.1896, 0.4663, 0.8985], ["O", 0.1711, 0.1848, 0.7657], ["O", 0.0529, 0.2903, 0.7886], ["O", 0.0147, 0.0151, 0.7313], ["B", 0.6975, 0.0378, 0.8545], ["O", 0.7967, 0.5678, 0.6868], ["O", 0.1302, 0.2076, 0.8549], ["B", 0.0057, 0.22, 0.6997], ["O", 0.0503, 0.5866, 0.9037], ["O", 0.1305, 0.8676, 0.6984], ["O", 0.6692, 0.0408, 0.6757], ["B", 0.69, 0.5962, 0.6894], ["B", 0.5255, 0.3636, 0.7027], ["O", 0.7535, 0.9963, 0.9211], ["O", 0.0211, 0.0482, 0.6342], ["B", 0.287, 0.882, 0.8962], ["B", 0.03, 0.9155, 0.8044], ["O", 0.4905, 0.4564, 0.6355], ["La", 0.2265, 0.1011, 0.6959], ["O", 0.8198, 0.6921, 0.6333], ["O", 0.5367, 0.51, 0.9632], ["O", 0.4737, 0.0032, 0.9625], ["B", 0.6537, 0.8444, 0.787], ["O", 0.3613, 0.574, 0.6889], ["O", 0.971, 0.9056, 0.887], ["O", 0.9244, 0.6464, 0.7732], ["O", 0.6579, 0.5539, 0.9206], ["O", 0.4285, 0.2773, 0.7255], ["B", 0.1053, 0.9404, 0.8818], ["B", 0.2658, 0.6701, 0.7958], ["La", 0.4054, 0.3454, 0.9232], ["La", 0.368, 0.4709, 0.8393], ["O", 0.1888, 0.0273, 0.8611], ["O", 0.6603, 0.4086, 0.8541], ["O", 0.1526, 0.8668, 0.8979], ["O", 0.2178, 0.5062, 0.8717], ["B", 0.8403, 0.4107, 0.6452], ["B", 0.2658, 0.5044, 0.9495], ["O", 0.475, 0.2158, 0.7715], ["La", 0.5121, 0.7935, 0.667], ["O", 0.0499, 0.9357, 0.7755]]}, "definitions": "The barrier for holes is the channel's valence edge less the insulator's, and that for electrons is the insulator's conduction edge less the channel's. By our own rule, the glass's valence edge passes over one filled level for every 20 anions, which in oxides usually puts it 0.2 to 0.7 eV under the highest, and with nitrogen can put it further. Its conduction edge passes over up to as many empty levels that are spread over fewer than ten atoms.", "run_times": ["r²SCAN and HSE06 on the channel's crystal (4 atoms): 11 s on 16 vCPUs (Intel Xeon).", "melt, quench and vibrations of the glass with PET-MAD, 6 runs (125 atoms): 1,100 to 3,054 s each on 4 vCPUs (AMD EPYC, Intel Xeon).", "r²SCAN relaxation of the glass in the DFT code, 6 runs (125 atoms): 341 to 1,145 s each on 16 vCPUs (AMD EPYC, Intel Xeon).", "levels of the glass in the DFT code, once with HSE06 and twice with dielectric-dependent PBE0, 6 runs (125 atoms): 296 to 749 s each on 16 vCPUs (AMD EPYC, Intel Xeon).", "melt and quench of the insulator on the channel with PET-MAD, 10 runs (302 atoms): 849 to 2,115 s each on 16 vCPUs (AMD EPYC, Intel Xeon).", "r²SCAN relaxation of the stack in the DFT code, 10 runs (392 atoms): 367 to 1,324 s each on 16 vCPUs (AMD EPYC, Intel Xeon)."]}